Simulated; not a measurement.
{"formula": "MoO3", "space_group": "Pc", "property": "electronic permittivity and Born charges", "method": {"name": "HSE06 perturbation theory, with the ions held, on the structure from r²SCAN+rVV10", "program": "dft", "known_error": "In our tests of HSE06 on 19 crystals without moments, the electronic permittivity was typically 2% from the measured one, and at worst 35% too low."}, "notes": ["The indices and the reflectance, at normal incidence, hold well below the gap and above the vibrations, and the polarisability is by Clausius and Mossotti's relation. A single permittivity is a mean over directions, and the single index and the reflectance follow from the mean electronic permittivity. The principal indices are listed lowest first, and the birefringence is their spread.", "Tensors have x along a and y in the plane of a and b, and a Born tensor is that of the atom at its site's listed position, with a row for each direction of the field. An element's sites are numbered in the structure's order.", "The structure's stability wasn't tested in HSE06.", "The remaining notes are on the crystal's structure and ground state.", "The gap in r²SCAN+rVV10 is typically 20 to 30% too narrow, by our tests."], "caution": "The crystal's structure or ground state is in some doubt; see the notes after the results.", "values": {"electronic_permittivity": 5.05, "refractive_index": 2.25, "principal_refractive_indices": [1.898, 2.374, 2.429], "birefringence": 0.532, "reflectance_below_the_gap": 0.147, "electronic_polarisability_Å3_per_formula_unit": 6.89, "electronic_permittivity_tensor": [[3.7, 0, -0.43], [0, 5.9, 0], [-0.43, 0, 5.54]], "born_charges_e": [{"site": "Mo1", "mean": 6.98, "tensor": [[4.39, 0.13, -0.76], [-1.43, 8.63, -1.27], [-0.58, 1.07, 7.91]]}, {"site": "Mo2", "mean": 7.1, "tensor": [[4.14, -0.19, -0.95], [1.55, 9.01, 1.07], [-0.88, -0.67, 8.14]]}, {"site": "O1", "mean": -2.95, "tensor": [[-1.06, 0.89, 0.9], [1.05, -4.48, -2.53], [0.99, -2.46, -3.3]]}, {"site": "O2", "mean": -2.58, "tensor": [[-1.18, 0.41, 0.43], [0.44, -3.11, -2.31], [0.63, -2.01, -3.46]]}, {"site": "O3", "mean": -1.42, "tensor": [[-2.21, 0.2, -0.59], [0.37, -0.88, 0.2], [-1.06, 0.23, -1.16]]}, {"site": "O4", "mean": -2.98, "tensor": [[-1.04, 0.88, 0.97], [0.96, -4.48, -2.6], [1.05, -2.63, -3.43]]}, {"site": "O5", "mean": -2.72, "tensor": [[-1.19, -0.41, 0.51], [-0.5, -3.46, 2.6], [0.73, 2.1, -3.52]]}, {"site": "O6", "mean": -1.42, "tensor": [[-1.85, -0.77, -0.52], [-0.81, -1.24, -0.29], [-0.88, -0.57, -1.18]]}]}, "measured": ["Measured on MoO3 (Pnma): electronic permittivity 5.7.", "Measured on MoO3 (Pnma): refractive index 2.3."], "structure": {"cell": {"a": 8.363, "b": 4.878, "c": 5.328, "beta": 112.34}, "sites": [["Mo", "2a", 0, 0.23, 0], ["Mo", "2a", 0.4989, 0.2696, 0.2446], ["O", "2a", -0.024, 0.5398, 0.1695], ["O", "2a", 0.107, -0.0299, 0.8019], ["O", "2a", 0.2937, 0.39, 0.1203], ["O", "2a", 0.482, 0.0244, 0.9339], ["O", "2a", 0.6026, 0.5064, 1.0299], ["O", "2a", 0.8024, 0.0815, 0.8817]], "relaxed_in": "r²SCAN+rVV10", "starting_structure": "a calculated one from the Materials Project"}, "ground_state": {"method": "r²SCAN+rVV10", "program": "dft", "energy_above_hull_meV_per_atom": 79, "magnetic_order": "none"}, "notes_on_the_results": {"notes": ["Light that passes straight through the layers has indices of 2.354 and 2.429, which differ by 0.075.", "The remaining notes are on the crystal's structure and ground state.", "In a separate calculation of its elastic constants at 0 K, a strain lowered the structure's energy, so it came out mechanically unstable. These values are for it undistorted.", "The crystal's relaxation moved far from the starting structure.", "The crystal lies 79 meV per atom above another structure of this formula, in space group P2_1/c.", "Another structure of this formula, a measured one (COD 9014987) in space group Pnma, lies 55 meV per atom below the crystal."]}, "run_times": {"this_property": ["HSE06 single point (16 atoms, 24 k-points): 21 s on 16 vCPUs (AMD EPYC).", "HSE06 DFPT permittivity and Born charges with their ground state (16 atoms, 24 k-points, further k-points of its own for the field's response): 80 s on 16 vCPUs (AMD EPYC).", "Together these used 27 vCPU-minutes."]}}